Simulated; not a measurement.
{"formula": "Mg2Cu", "space_group": "Fddd", "property": "shifts of the vibrations at Γ with pressure", "method": {"name": "harmonic modes at Γ, from force constants by perturbation theory in r²SCAN, in cells with 2% less and more volume, with the shape and atoms relaxed", "program": "The DFT code, with our own scripts for the modes and their slopes", "known_error": "In our only test on a metal, Sb, the slope was nearly twice the measured one, while in 14 insulators without moments, half of 62 measured slopes, all under 10 cm⁻¹ per GPa, were met within 0.4."}, "notes": ["A Grüneisen parameter is −d ln ν/d ln V, and a slope is that times the frequency over the bulk modulus, both at zero pressure and 0 K.", "In our tests, two codes' Grüneisen parameters differed by up to 0.15 for lines above 170 cm⁻¹, and mostly by up to 0.4 for those from 90 to 150, and none under 90 was compared. For a line near 90 cm⁻¹ that pressure softens fast, they were −5.9 and −4.4.", "In our tests on 20 non-magnetic metals in r²SCAN, 1.5 times the k-points along each axis changed the highest line's Grüneisen parameter by 3% or less in 18, and by 10 and 14% in the other two.", "The k-points can move a metal's low modes far: in our tests a denser mesh raised one by half in one metal, and made a large imaginary one real in another."], "caution": "Some of these results are doubtful; see the notes after them.", "structure": {"origin_choice": 2, "cell": {"a": 5.221, "b": 8.96, "c": 18.2}, "sites": [["Mg", "16f", 0.125, 0.2909, 0.125], ["Mg", "16g", 0.125, 0.125, 0.5413], ["Cu", "16g", 0.125, 0.125, 0.2515]], "relaxed_in": "r²SCAN", "starting_structure": "a measured one from the Crystallography Open Database"}, "values": {"highest_mode_slope_cm-1_per_GPa": 5.6, "highest_mode_gruneisen_parameter": 1.27, "least_gruneisen_parameter_of_modes_from_50_cm-1": 0.9, "modes": [{"frequency_cm-1": 68, "symmetry": "B2u", "allowed_in": "infrared", "gruneisen_parameter": 0.9, "slope_cm-1_per_GPa": 1.0, "kinetic_energy_and_motion": "Cu 76%, Mg 24%"}, {"frequency_cm-1": 70, "symmetry": "B3u", "allowed_in": "infrared", "gruneisen_parameter": 1.1, "slope_cm-1_per_GPa": 1.2, "kinetic_energy_and_motion": "Cu 73%, Mg 27%"}, {"frequency_cm-1": 113, "symmetry": "B3g", "allowed_in": "Raman", "gruneisen_parameter": 1.3, "slope_cm-1_per_GPa": 2.4, "kinetic_energy_and_motion": "Mg 78%, Cu 22%"}, {"frequency_cm-1": 123, "symmetry": "B3g", "allowed_in": "Raman", "gruneisen_parameter": 2.6, "slope_cm-1_per_GPa": 5.2, "kinetic_energy_and_motion": "Cu 56%, Mg 44%"}, {"frequency_cm-1": 134, "symmetry": "B2g", "allowed_in": "Raman", "gruneisen_parameter": 1.9, "slope_cm-1_per_GPa": 4.1, "kinetic_energy_and_motion": "Cu 54%, Mg 46%"}, {"frequency_cm-1": 135, "symmetry": "B3u", "allowed_in": "infrared", "gruneisen_parameter": 1.0, "slope_cm-1_per_GPa": 2.2, "kinetic_energy_and_motion": "Mg 74%, Cu 26%"}, {"frequency_cm-1": 135, "symmetry": "Au", "allowed_in": "neither Raman nor infrared", "gruneisen_parameter": 1.7, "slope_cm-1_per_GPa": 3.7, "kinetic_energy_and_motion": "Cu 100%"}, {"frequency_cm-1": 138, "symmetry": "B1g", "allowed_in": "Raman", "gruneisen_parameter": 1.4, "slope_cm-1_per_GPa": 3.1, "kinetic_energy_and_motion": "Cu 98%"}, {"frequency_cm-1": 144, "symmetry": "Ag", "allowed_in": "Raman", "gruneisen_parameter": 1.2, "slope_cm-1_per_GPa": 2.9, "kinetic_energy_and_motion": "Cu 98%"}, {"frequency_cm-1": 144, "symmetry": "B1u", "allowed_in": "infrared", "gruneisen_parameter": 1.0, "slope_cm-1_per_GPa": 2.3, "kinetic_energy_and_motion": "Mg 76%, Cu 24%"}, {"frequency_cm-1": 145, "symmetry": "B2g", "allowed_in": "Raman", "gruneisen_parameter": 2.2, "slope_cm-1_per_GPa": 5.1, "kinetic_energy_and_motion": "Cu 61%, Mg 39%"}, {"frequency_cm-1": 147, "symmetry": "B3g", "allowed_in": "Raman", "gruneisen_parameter": 0.9, "slope_cm-1_per_GPa": 2.3, "kinetic_energy_and_motion": "Cu 93%"}, {"frequency_cm-1": 153, "symmetry": "B2g", "allowed_in": "Raman", "gruneisen_parameter": 1.1, "slope_cm-1_per_GPa": 2.7, "kinetic_energy_and_motion": "Cu 59%, Mg 41%"}, {"frequency_cm-1": 163, "symmetry": "B2u", "allowed_in": "infrared", "gruneisen_parameter": 1.3, "slope_cm-1_per_GPa": 3.5, "kinetic_energy_and_motion": "Mg 64%, Cu 36%"}, {"frequency_cm-1": 175, "symmetry": "B1g", "allowed_in": "Raman", "gruneisen_parameter": 1.12, "slope_cm-1_per_GPa": 3.2, "kinetic_energy_and_motion": "Mg 99%"}, {"frequency_cm-1": 177, "symmetry": "B3u", "allowed_in": "infrared", "gruneisen_parameter": 1.35, "slope_cm-1_per_GPa": 3.9, "kinetic_energy_and_motion": "Mg 79%, Cu 21%"}, {"frequency_cm-1": 179, "symmetry": "B2u", "allowed_in": "infrared", "gruneisen_parameter": 1.6, "slope_cm-1_per_GPa": 4.7, "kinetic_energy_and_motion": "Mg 91%"}, {"frequency_cm-1": 215, "symmetry": "Au", "allowed_in": "neither Raman nor infrared", "gruneisen_parameter": 1.74, "slope_cm-1_per_GPa": 6.1, "kinetic_energy_and_motion": "Mg 100%"}, {"frequency_cm-1": 221, "symmetry": "B1g", "allowed_in": "Raman", "gruneisen_parameter": 1.52, "slope_cm-1_per_GPa": 5.5, "kinetic_energy_and_motion": "Mg 100%"}, {"frequency_cm-1": 222, "symmetry": "B3g", "allowed_in": "Raman", "gruneisen_parameter": 1.73, "slope_cm-1_per_GPa": 6.3, "kinetic_energy_and_motion": "Mg 100%"}, {"frequency_cm-1": 229, "symmetry": "B1u", "allowed_in": "infrared", "gruneisen_parameter": 1.5, "slope_cm-1_per_GPa": 5.6, "kinetic_energy_and_motion": "Mg 94%"}, {"frequency_cm-1": 232, "symmetry": "B3u", "allowed_in": "infrared", "gruneisen_parameter": 1.78, "slope_cm-1_per_GPa": 6.7, "kinetic_energy_and_motion": "Mg 99%"}, {"frequency_cm-1": 239, "symmetry": "Ag", "allowed_in": "Raman", "gruneisen_parameter": 1.68, "slope_cm-1_per_GPa": 6.5, "kinetic_energy_and_motion": "Mg 100%"}, {"frequency_cm-1": 246, "symmetry": "B2g", "allowed_in": "Raman", "gruneisen_parameter": 1.76, "slope_cm-1_per_GPa": 7.0, "kinetic_energy_and_motion": "Mg 79%, Cu 21%"}, {"frequency_cm-1": 259, "symmetry": "B2u", "allowed_in": "infrared", "gruneisen_parameter": 1.77, "slope_cm-1_per_GPa": 7.5, "kinetic_energy_and_motion": "Mg 78%, Cu 22%"}, {"frequency_cm-1": 263, "symmetry": "B3u", "allowed_in": "infrared", "gruneisen_parameter": 1.79, "slope_cm-1_per_GPa": 7.6, "kinetic_energy_and_motion": "Mg 78%, Cu 22%"}, {"frequency_cm-1": 263, "symmetry": "Au", "allowed_in": "neither Raman nor infrared", "gruneisen_parameter": 1.31, "slope_cm-1_per_GPa": 5.6, "kinetic_energy_and_motion": "Mg 100%"}, {"frequency_cm-1": 265, "symmetry": "B3g", "allowed_in": "Raman", "gruneisen_parameter": 1.83, "slope_cm-1_per_GPa": 7.9, "kinetic_energy_and_motion": "Mg 75%, Cu 25%"}, {"frequency_cm-1": 267, "symmetry": "B1g", "allowed_in": "Raman", "gruneisen_parameter": 1.68, "slope_cm-1_per_GPa": 7.3, "kinetic_energy_and_motion": "Mg 99%"}, {"frequency_cm-1": 267, "symmetry": "Ag", "allowed_in": "Raman", "gruneisen_parameter": 1.31, "slope_cm-1_per_GPa": 5.7, "kinetic_energy_and_motion": "Mg 98%"}, {"frequency_cm-1": 269, "symmetry": "B3g", "allowed_in": "Raman", "gruneisen_parameter": 1.19, "slope_cm-1_per_GPa": 5.2, "kinetic_energy_and_motion": "Mg 95%"}, {"frequency_cm-1": 272, "symmetry": "B1u", "allowed_in": "infrared", "gruneisen_parameter": 1.8, "slope_cm-1_per_GPa": 8.0, "kinetic_energy_and_motion": "Mg 87%"}, {"frequency_cm-1": 272, "symmetry": "B2g", "allowed_in": "Raman", "gruneisen_parameter": 1.27, "slope_cm-1_per_GPa": 5.6, "kinetic_energy_and_motion": "Mg 95%"}], "bulk_modulus_GPa": 62, "percent_change_of_axes_for_1_percent_of_volume": {"a": 0.34, "b": 0.34, "c": 0.32}}, "ground_state": {"method": "r²SCAN", "program": "dft", "energy_above_hull_meV_per_atom": 0, "magnetic_order": "none"}, "notes_on_the_results": {"notes": ["If it's really a metal, free electrons largely hide the infrared lines.", "A separate calculation of its harmonic spectrum, by frozen waves, found no imaginary mode at its own wavevectors."]}, "run_times": {"this_property": ["r²SCAN relaxation in a fixed cell, 8 runs (12 atoms, 448 k-points): from 9 s (1 step) to 87 s (4 steps) on 16 vCPUs, summing to 3.0 min.", "r²SCAN DFPT Γ-point phonons with their ground state, 3 runs (12 atoms, 448 k-points): 20 to 40 min each on 16 vCPUs, summing to 81 min.", "Together these used 23 vCPU-hours."]}}